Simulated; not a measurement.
{"formula": "Sc2RuGaC", "space_group": "P4/mmm", "property": "relaxed structure and formation energy", "method": {"name": "r²SCAN", "program": "dft", "known_error": "On alloys and other crystals with few anions or none in our tests, it missed measured formation enthalpies by 0.05 eV per atom and volumes by 1.5% on average. Its competing phases and elements may have used any of our builds. Put on one zero, their energies agreed within 0.13 meV per atom in nine of ten, but about one magnetic run in fifty ended in another state."}, "notes": ["A learned potential took the relaxation's first steps, and DFT finished it. No distortion of lower symmetry was looked for, except any that an order of spins or orbitals brings, so the crystal may be unstable against one.", "The hull is built from a list of measured and predicted phases of these elements, in the same method. Most of those were relaxed by a learned potential and then loosely by DFT, which in a few left the potential's cell as it was.", "In our tests the cohesive energies of 22 transition metals missed by 0.4 eV per atom on average, and a compound carries its elements' errors in proportion.", "The states at the Fermi level are averaged over about 0.1 eV.", "Our list of phases has no other structure of this formula, so none was compared."], "structure": {"cell": {"a": 4.512, "c": 3.889}, "sites": [["Sc", "2e", 0, 0.5, 0.5], ["Ru", "1a", 0, 0, 0], ["Ga", "1c", 0.5, 0.5, 0], ["C", "1b", 0, 0, 0.5]], "relaxed_in": "r²SCAN", "before_relaxation": {"source": "a calculated one from the Alexandria database", "space_group": "P4/mmm", "cell": {"a": 4.533, "c": 3.911}, "sites": [["Sc", "2e", 0, 0.5, 0.5], ["Ru", "1a", 0, 0, 0], ["Ga", "1c", 0.5, 0.5, 0], ["C", "1b", 0, 0, 0.5]]}}, "values": {"formation_energy_eV_per_atom": -0.599, "energy_above_hull_meV_per_atom": 66, "cohesive_energy_eV_per_atom": 5.56, "band_gap_eV": 0.0, "states_at_fermi_level_per_eV_per_atom": 0.48, "unenhanced_sommerfeld_coefficient_mJ_per_K2_per_mol_of_atoms": 1.13, "density_g_per_cm3": 5.72, "volume_Å3_per_atom": 15.83, "magnetic_order": "none", "dimensions_of_bonding": 3, "is_polar": false, "nearest_neighbours_Å": {"Ru–C": 1.94, "Sc–C": 2.26, "Sc–Ga": 2.98}, "neighbours": {"Sc": "2 C at 2.26 Å (180° apart), 4 Ru at 2.98 Å, 4 Ga at 2.98 Å and 4 Sc at 3.19 Å", "Ru": "2 C at 1.94 Å (180° apart), 8 Sc at 2.98 Å and 4 Ga at 3.19 Å", "Ga": "8 Sc at 2.98 Å and 4 Ru at 3.19 Å [cuboctahedron]", "C": "2 Ru at 1.94 Å (180° apart) and 4 Sc at 2.26 Å [CRu₂Sc₄ octahedron]"}, "shortest_distances_of_other_pairs_Å": {"Ru–Ru": 3.89, "Ga–Ga": 3.89}, "lowest_mixture_of_other_formulas": [{"formula": "ScRuGa", "space_group": "P-62m", "share_of_atoms": 0.48, "formation_energy_eV_per_atom": -0.665, "structure_is_by_analogy": true}, {"formula": "Sc3RuC4", "space_group": "C2/m", "share_of_atoms": 0.32, "formation_energy_eV_per_atom": -0.589, "structure_is_from": "the Materials Project"}, {"formula": "Sc3GaC", "space_group": "Pm-3m", "share_of_atoms": 0.2, "formation_energy_eV_per_atom": -0.786, "structure_is_from": "the Materials Project"}], "energy_above_that_mixture_meV_per_atom": 66}, "notes_on_the_results": {"notes": ["The formation energy is relative to hcp Sc (ferromagnetic in r²SCAN, unlike the real metal; the moments lower that metal by about 40 meV per Sc atom), hcp Ru, α-Ga and graphite.", "No lower state came from starting with parallel or opposed spins."]}, "run_times": {"relaxation_and_ground_state": ["The learned potential PET-MAD, first guess at the structure, which DFT may not use (5 atoms): 12 s on 4 vCPUs (AMD EPYC).", "r²SCAN single point, 10 runs: from 7 s (5 atoms, 108 k-points, spin-polarised) to 20 s (10 atoms, 192 k-points, spin-polarised, light settings) on 4 vCPUs (AMD EPYC), summing to 1.9 min.", "r²SCAN relaxation (5 atoms, 448 k-points, 6 steps): 12 s on 4 vCPUs (AMD EPYC).", "r²SCAN single point with band energies (5 atoms, 504 k-points, bands at 258 k-points): 12 s on 4 vCPUs (AMD EPYC).", "Together these used 9.9 vCPU-minutes."]}}